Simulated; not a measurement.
{"formula": "Sr2IrTaO6", "space_group": "C2/m", "property": "Seebeck coefficient against doping and temperature", "of": {"carriers": "holes"}, "method": {"name": "Boltzmann equation at a constant relaxation time, on r²SCAN's bands with spin–orbit coupling", "program": "The DFT code and BoltzTraP2 26.3.1", "known_error": "In our only tests with gaps over 1 eV in r²SCAN, on three oxides and TiCoSb, whose gaps reach 2.2 eV, it fell short of all 14 measured coefficients, typically by a third."}, "notes": ["BoltzTraP2 interpolated the bands from 613 k-points that symmetry leaves distinct, and misses further points near the edges by about 1 meV.", "Each mass is that of one parabolic band with as many holes and the same conductivity or Seebeck coefficient.", "The values without an axis are for grains of all orientations side by side. In so low a symmetry the axes are the conductivity's principal ones, which are found anew at each doping and temperature.", "While one sign of carrier conducts, the coefficient depends on how the relaxation time changes with energy, and not on its length. The second set of values has scattering in proportion to the density of states, which in doped crystals missed measurements by more, nearly always falling short, and sometimes had the wrong sign.", "Doping only moves the Fermi level in the static crystal's bands, which is crude at 10²¹ per cm³. Phonon drag and polarons are left out, and whether the crystal can be so doped or so heated isn't calculated.", "The remaining notes are on the crystal's structure and ground state.", "In our tests on compounds of Rh, Ir, Pd, Pt or Au with oxygen or a halogen, the gap in r²SCAN was typically 30 to 50% narrower than HSE06's, which may itself be too wide.", "With spin–orbit coupling a gap in r²SCAN is usually too narrow, so it needn't be nearer the real one than the gap without."], "caution": "Some of these results are doubtful; see the notes after them.", "values": {"net_doping_per_cm3": [1e+18, 1e+19, 1e+20, 1e+21], "seebeck_coefficient_microvolt_per_K": {"300 K": [737, 539, 343, 159], "600 K": [809, 611, 413, 217], "900 K": [838, 641, 442, 244]}, "seebeck_coefficient_with_scattering_by_density_of_states_microvolt_per_K": {"300 K": [672, 474, 281, 123], "600 K": [795, 597, 401, 219], "900 K": [852, 660, 463, 272]}, "seebeck_coefficient_by_axis_microvolt_per_K": {"best conducting": {"300 K": [730, 532, 336, 152], "600 K": [804, 606, 407, 212], "900 K": [834, 636, 438, 240]}, "second": {"300 K": [731, 533, 337, 153], "600 K": [802, 604, 406, 210], "900 K": [832, 635, 436, 238]}, "third": {"300 K": [760, 562, 365, 178], "600 K": [827, 629, 431, 233], "900 K": [850, 654, 455, 256]}}, "conductivity_over_relaxation_time_1e18_per_ohm_m_s": {"300 K": [0.0085, 0.085, 0.85, 7.9], "600 K": [0.0073, 0.073, 0.73, 7.0], "900 K": [0.0066, 0.066, 0.66, 6.4]}, "conductivity_over_relaxation_time_by_axis_1e18_per_ohm_m_s": {"best conducting": {"300 K": [0.01, 0.1, 0.99, 9.0], "600 K": [0.0081, 0.081, 0.8, 7.7], "900 K": [0.0072, 0.072, 0.71, 6.9]}, "second": {"300 K": [0.0099, 0.099, 0.98, 9.0], "600 K": [0.0081, 0.081, 0.8, 7.6], "900 K": [0.0071, 0.071, 0.71, 6.8]}, "third": {"300 K": [0.0057, 0.057, 0.57, 5.9], "600 K": [0.0058, 0.058, 0.58, 5.8], "900 K": [0.0057, 0.056, 0.56, 5.6]}}, "undoped_seebeck_coefficient_microvolt_per_K": {"900 K": -790}, "undoped_seebeck_coefficient_with_scattering_by_density_of_states_microvolt_per_K": {"900 K": -979}, "undoped_seebeck_coefficient_by_axis_microvolt_per_K": {"best conducting": {"900 K": -912}, "second": {"900 K": -680}, "third": {"900 K": -664}}, "undoped_conductivity_over_relaxation_time_1e18_per_ohm_m_s": {"900 K": 0.00053}, "undoped_conductivity_over_relaxation_time_by_axis_1e18_per_ohm_m_s": {"best conducting": {"900 K": 0.00079}, "second": {"900 K": 0.00041}, "third": {"900 K": 0.0004}}, "undoped_carriers_of_each_sign_per_cm3": {"900 K": 1.1e+16}, "fermi_level_below_the_valence_band_top_eV": {"300 K": [-0.16, -0.1, -0.03, 0.04], "600 K": [-0.37, -0.25, -0.13, 0.0], "900 K": [-0.6, -0.42, -0.24, -0.05]}, "conductivity_mass_in_electron_masses": {"300 K": [3.3, 3.3, 3.3, 3.5], "600 K": [3.9, 3.9, 3.9, 4.0], "900 K": [4.3, 4.3, 4.3, 4.4]}, "seebeck_mass_in_electron_masses": {"300 K": [6.6, 6.6, 6.6, 6.6], "600 K": [5.8, 5.8, 5.8, 5.5], "900 K": [4.8, 4.8, 4.8, 4.6]}, "highest_power_factor_over_relaxation_time_1e10_W_per_m_K2_s": {"300 K": 20, "600 K": 33, "900 K": 38}, "doping_at_that_power_factor_per_cm3": {"300 K": 1e+21, "600 K": 1e+21, "900 K": 1e+21}, "seebeck_coefficient_at_that_power_factor_microvolt_per_K": {"300 K": 159, "600 K": 217, "900 K": 244}, "gap_of_these_bands_eV": 1.75}, "structure": {"cell": {"a": 9.76, "b": 5.602, "c": 5.682, "beta": 125.62}, "sites": [["Sr", "4i", 0.2514, 0, 0.7546], ["Ir", "2a", 0, 0, 0], ["Ta", "2d", 0, 0.5, 0.5], ["O", "4i", 0.2545, 0, 0.3111], ["O", "8j", 0.0298, 0.2529, 0.7742]], "relaxed_in": "r²SCAN", "starting_structure": "a calculated one, made by putting other elements into a structure from the Materials Project or the Crystallography Open Database and relaxing it with the learned potential PET-OMat"}, "ground_state": {"method": "r²SCAN", "program": "dft", "energy_above_hull_meV_per_atom": 11, "magnetic_order": "none"}, "notes_on_the_results": {"notes": ["The bands have a gap of 1.75 eV, against a gap of 1.87 eV without spin–orbit coupling.", "Within 0.3 eV of their top, the valence bands have maxima at the zone-boundary point k = (0.5, 0.5, −0.5) (2 valleys) and at the zone-boundary point k = (1, 0, 0) (one valley, 0.02 eV lower). Here k is in the reciprocal axes of the conventional cell. Valleys with a barrier of under 15 meV between them count as one.", "The undoped values hang on the gap, and the coefficient above all on the assumption that electrons and holes have the same relaxation time. At 900 K they hold only for a perfect crystal, since a real one's defects can outnumber so few carriers. At 900 K the coefficient can be tens of μV/K off, since the sums count no state over 18 kT from the Fermi level. At 300 and 600 K the gap is too wide for the sums to give them.", "The highest power factor is sought among the dopings of 10¹⁷ to 10²¹ per cm³ that give the coefficient the carriers' own sign, and leave the Fermi level within 0.5 eV of the gap. At 300, 600 and 900 K it is still rising at one of those limits."]}, "run_times": {"this_property": ["r²SCAN+SOC single point with band energies, 3 runs (10 atoms, 4×4×4 k-mesh): from 17 s (bands at 88 k-points) to 77 s (bands at 301 k-points) on 16 vCPUs (Intel Xeon), summing to 2.2 min.", "BoltzTraP2, band interpolation and Boltzmann transport (10 atoms, 6 bands, 613 irreducible k-points): 10 s on 4 vCPUs (AMD EPYC).", "BoltzTraP2, band interpolation and search for valleys (10 atoms, 6 bands, 613 irreducible k-points): 5 s on 4 vCPUs (AMD EPYC).", "Together these used 36 vCPU-minutes."]}}